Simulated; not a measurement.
{"formula": "Fe4OF7", "space_group": "Cmc2_1", "property": "a calculation that gave no result", "of": {"calculation": "magnetocrystalline anisotropy", "settings": {"functional": "r2SCAN", "self-consistent": false}}, "method": {"name": "magnetocrystalline anisotropy, for the crystal as relaxed in r²SCAN+U (U = 2.5 eV on Fe)", "program": "dft"}, "notes": ["The remaining notes are on the crystal's structure and ground state.", "In our tests on five chlorides and bromides, the gap in r²SCAN with a U was up to 1.5 eV too narrow. We have tested no fluoride, whose gap may be several eV too narrow.", "r²SCAN+U can choose the wrong magnetic order, or give one to a crystal that really has none."], "structure": {"cell": {"a": 6.366, "b": 13.744, "c": 6.589}, "sites": [["Fe", "4a", 0, 0.1251, 0], ["Fe", "4a", 0, 0.3736, 0.4618], ["Fe", "8b", 0.2383, 0.1246, 0.4605], ["O", "4a", 0, 0.1279, 0.2767], ["F", "4a", 0, 0.1259, 0.6917], ["F", "4a", 0, 0.3774, 0.1559], ["F", "4a", 0, 0.3779, 0.7622], ["F", "8b", 0.2357, 0.2209, 0.9696], ["F", "8b", 0.2386, 0.0305, 0.9707]], "relaxed_in": "r²SCAN+U (U = 2.5 eV on Fe)", "starting_structure": "a calculated one from the Alexandria database"}, "ground_state": {"method": "r²SCAN+U", "program": "dft", "energy_above_hull_meV_per_atom": 29, "magnetic_order": "ferrimagnetic"}, "notes_on_the_results": {"notes": ["The anisotropy is not settled, since the spins' response to spin–orbit coupling comes out unstable. An unstable response may be the method's fault, or the calculated collinear order may be no minimum."]}, "run_times": {"this_calculation": ["r²SCAN single point with force-theorem magnetic anisotropy, stopped by an error, 3 runs (24 atoms, 36 k-points, spin-polarised): 1.8 to 6.3 min each on 16 vCPUs (AMD EPYC), summing to 14 min."]}}